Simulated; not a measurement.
{"formula": "YCo3B2", "space_group": "P6/mmm", "property": "relaxed structure and ground state", "method": {"name": "r²SCAN", "program": "VASP 6.6.1", "in_general": "The crystal is relaxed with density functional theory in VASP, a plane-wave PAW code, using r²SCAN, a meta-GGA functional, with spin. DFT starts from a learned potential's guess (PET-MAD or PET-OMat) where that lies near the starting structure, and from the starting structure too where the guess goes far. A few collinear magnetic orders are tried wherever a moment survives, and the relaxation keeps the starting symmetry unless such an order lowers it. All this is at 0 K, for perfectly ordered crystals, without zero-point energy, spin–orbit coupling, a Hubbard U or long-range dispersion forces. VASP gives the energies, forces and stresses, and our own optimiser moves the atoms and the cell, with the stress corrected for the finite cutoff.", "caveats": ["In our tests r²SCAN made most magnetic metals' net moments too large, a few by over half. A weak moment can be several times too large, and even a large one may not be real.", "r²SCAN puts the magnetic metals Cr, Fe and Co too low in energy beside many of their compounds, so one that has been made can seem unstable, most of all where that element is among its competing phases. In our tests, the formation energies of CoSb, Co₂P, Zr₂Co, HfCo₂, FeGe, FeSi and Cr₃Si lay about 0.1 to 0.2 eV per atom above measured ones, but those of Pt's alloys with Cr or Fe (CrPt₃, FePt, FePt₃ and Fe₃Pt) lay about as far below."]}, "notes": ["r²SCAN puts the magnetic metals Cr, Fe and Co too low in energy beside many of their compounds, so one that has been made can seem unstable, most of all where that element is among its competing phases. In our tests, the formation energies of CoSb, Co₂P, Zr₂Co, HfCo₂, FeGe, FeSi and Cr₃Si lay about 0.1 to 0.2 eV per atom above measured ones, but those of Pt's alloys with Cr or Fe (CrPt₃, FePt, FePt₃ and Fe₃Pt) lay about as far below.", "In our tests r²SCAN made most magnetic metals' net moments too large, a few by over half. A weak moment can be several times too large, and even a large one may not be real."], "structure": {"cell": {"a": 5.032, "c": 2.943}, "sites": [["Y", "1a", 0, 0, 0], ["Co", "3g", 0.5, 0, 0.5], ["B", "2c", "1/3", "2/3", 0]], "relaxed_in": "r²SCAN", "starting_structure": "a measured one from the Crystallography Open Database", "before_relaxation": {"space_group": "P6/mmm", "cell": {"a": 5.051, "c": 3.035}, "sites": [["Y", "1a", 0, 0, 0], ["Co", "3g", 0.5, 0, 0.5], ["B", "2c", "1/3", "2/3", 0]]}}, "values": {"volume_Å3_per_atom": 10.75, "density_g_per_cm3": 7.39, "formation_energy_eV_per_atom": -0.405, "cohesive_energy_eV_per_atom": 5.5, "band_gap_eV": 0.0, "magnetic_order": "antiferromagnetic", "net_spin_moment_μB_per_formula_unit": 0.0, "largest_atomic_spin_moment_μB": 0.63}, "measured": ["Measured at an unlisted temperature: a = 5.051 Å and c = 3.035 Å (Ido et al., Journal of Applied Physics, 1994; COD 1510628). The relaxed volume is 3.8% smaller."], "notes_on_the_results": {"notes": ["Relaxed YCo₃B₂: space group P6/mmm, 6 atoms in the primitive cell, 10.75 Å³ per atom, 7.39 g/cm³", "Neighbours: Y has 6 B at 2.90 Å, 12 Co at 2.91 Å and 2 Y at 2.94 Å. Co has 4 B at 2.07 Å, 4 Co at 2.52 Å and 4 Y at 2.91 Å. B has 6 Co at 2.07 Å and 3 Y at 2.90 Å [BCo₆Y₃ tricapped trigonal prism].", "Formation energy: −0.405 eV per atom, from hcp Y (space group P6_3/mmc, ferromagnetic in r²SCAN, unlike the real metal; the moments lower it by about 40 meV per atom), ferromagnetic fcc Co (space group Fm-3m, lower in r²SCAN than its usual form) and α-rhombohedral B (space group R-3m).", "Magnetism: antiferromagnetic, with no net moment. Spins are opposed in 2/3 of the Co–Co pairs at 2.52 Å and in none at 2.94 Å. The spins form (110) layers 1.3 Å apart, two up and two down. The moments within atomic spheres, whose radii are about 0.4 of each atom's shortest bond and so grow with it, are Co ±0.63 and ±0.58 μB.", "This is the lowest state found from seven collinear starts. On the structure relaxed from parallel spins, rougher runs with fewer k-points give the states these energies in meV per Co, by the share of Co–Co pairs that are opposed: this order (2/3 at 2.51 Å and 1/3 at 4.35 Å), −14.6; 2/3 at 2.51 Å and 2/3 at 4.35 Å, −8.5; parallel (0.4 μB on Co), 0; no moments, +28. With each relaxed and with the full k-points, this state lies 16.4 meV per Co below parallel spins.", "Band gap (r²SCAN): none, so it is a metal. The density of states at the Fermi level, averaged over about 0.1 eV, is 0.33 per eV per atom."]}, "run_times": {"this_calculation": ["VASP, r²SCAN single point, 11 runs: from 53 s (6 atoms, 539 k-points, light settings) to 16 min (12 atoms, 264 k-points, spin-polarised, light settings) on 4 vCPUs (AMD EPYC), summing to 51 min.", "VASP, r²SCAN single point, 3 runs (12 atoms, spin-polarised): from 4.2 min (294 k-points, light settings) to 7.9 min (448 k-points) on 16 vCPUs (AMD EPYC), summing to 20 min.", "The learned potential PET-OMat, finite-difference Hessian to precondition DFT's relaxation, 2 runs: 7 s (6 atoms) and 8 s (12 atoms) on 4 vCPUs (Intel Xeon).", "VASP, r²SCAN relaxation, 2 runs (spin-polarised): 3.7 min (6 atoms, 360 k-points, 5 steps) and 43 min (12 atoms, 448 k-points, 4 steps) on 16 vCPUs (AMD EPYC).", "VASP, r²SCAN single point with band energies (12 atoms, 448 k-points, bands at 180 k-points, spin-polarised): 27 min on 16 vCPUs (AMD EPYC).", "Together these used 28 vCPU-hours."]}}